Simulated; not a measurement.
{"fragment": "cyclo[CCCHCHCH]", "formula": "C5H3", "face": "Mo(111)", "about": "Part of a network of reactions for the thermal atomic layer deposition of Mo on itself. The slab was cut from the crystal at rev-vdW-DF2's lattice (a = 3.149 Å), and is 9.7 Å thick, with its lowest 50% of atoms held. In rev-vdW-DF2 its surface energy is 8% above that of the lowest face that was tried, (110). In rev-vdW-DF2's tests of this slab with Cl, CO and an adatom, a finer k-mesh than the energies' moved an energy of adsorption by up to 0.03 eV (1.5%), a wider cell (where the site was the same) by 0.010 eV (0.6%), and more held layers by 0.06 eV (3.7%), where the percentages are of those energies' mean size.", "method": "Plane-wave PAW DFT. rev-vdW-DF2 made the structures and vibrations, from starts that learned potentials proposed, and r²SCAN+rVV10, optB88-vdW and RPBE are single points on those structures. optB88-vdW is close kin to rev-vdW-DF2, so their agreement shows little, and RPBE has no dispersion, so it binds large fragments too weakly. A star marks what is adsorbed. Each fragment is alone in its cell on a clean face, where a film that grows is crowded and rough. Energies are electronic, with no zero-point energy unless they say so. The slab is Mo84, with its lowest 42 atoms held, in a cell of 1.20 nm² by 27.5 Å, with a dipole correction. Its k-mesh is 2×2 shifted for structures and 3×3 shifted for energies, which are extrapolated from a Gaussian smearing of 0.2 eV. Each energy had a search for lower electronic states. rev-vdW-DF2's also tested for a magnet, and the other methods have spin only where it found one. Free molecules and solids were relaxed in rev-vdW-DF2 too, in cells and meshes of their own, and each method has one cutoff for them and the slab. Atoms count as bonded within 1.22 times the sum of their covalent radii plus 0.1 Å, and hollows of different stacking aren't told apart. Wavenumbers are with the slab held still, so by the reduced mass the stretch of a bond to one of its atoms is too low, by up to about half where that atom is much the lighter.", "search": "The learned potential PET-MAD relaxed 112 starts, which were made by docking it at random sites. It then tried 96 changes to the lowest. Another learned potential relaxed 144 more starts. DFT relaxed 2 of the proposed structures.", "known_errors": ["Against 9 binding energies of H, O and small molecules on Ru, Rh and Ir, derived from measurements, the mean absolute error was 0.33 eV (29% of the mean size) in rev-vdW-DF2, 0.49 (43%) in r²SCAN+rVV10, 0.33 (29%) in optB88-vdW and 0.29 (25%) in RPBE. In rev-vdW-DF2, all of them were too strong. RPBE's error is mostly that of NH₃ and two alkanes, which it binds too weakly or not at all. In rev-vdW-DF2, 7 differences between them of over 0.2 eV (0.61 on average) were 25% off, and 100% had the right sign. So rev-vdW-DF2 missed our pass mark (0.2 eV and 25%, with differences under 50% off and 85% right in sign). Trends between faces are barely tested. No measured case had a halogen, a precursor or a large ligand, or was on Mo or a compound.", "A random 75 early fragments were searched again, about three times as hard and from another seed. In rev-vdW-DF2 that found a state over 0.1 eV lower (3% of a mean formation energy) in 6 of them, by at most 0.8 eV. The larger ones among them had had about 50 to 65 starts on PET-MAD, where later ones have 112."], "first_starts_that_became_something_else_on_PET-MAD": {"cyclo[CCCHCCH]* + H*": 3}, "formation_energy_eV": {"reaction": "5 CH4(g) → cyclo[CCCHCHCH]* + 8.5 H2(g)", "rev-vdW-DF2": 3.96, "r²SCAN+rVV10": 4.54, "optB88-vdW": 4.12, "RPBE": 5.67, "range": "1.71 eV, 37% of their mean size (0.58 eV without RPBE)", "signs": "agree"}, "in_rev-vdW-DF2": {"bonded": "C to 4 Mo (×2); C to 1 Mo (×2)", "bonds_to_the_slab_Å": {"C1–Mo(s)": [2.22, 2.28, 2.36, 2.43], "C2–Mo(s)": [2.22, 2.28, 2.36, 2.43], "C3–Mo(s)": [2.33], "C7–Mo(s)": [2.33]}, "own_bonds_Å": {"C1–C2": 1.54, "C2–C3": 1.47, "C3–H4": 1.1, "C3–C5": 1.41, "C5–H6": 1.09, "C1–C7": 1.47, "C5–C7": 1.41, "C7–H8": 1.1}, "bader_charge_e": -1.61, "bader_charges_e": {"C1": -0.64, "C2": -0.64, "C3": -0.2, "H4": 0.04, "C5": -0.03, "H6": 0.04, "C7": -0.2, "H8": 0.04}, "work_function_eV": {"clean": 4.27, "with_it": 4.0}, "d_band_centre_of_the_bonded_atoms_when_clean_eV": -0.16, "largest_move_of_a_slab_atom_Å": 0.12, "wavenumbers_cm-1": "157 169 273 284 290 332 550 568 647 679 743 783 829 857 1017 1039 1040 1057 1233 1337 1366 3013 3015 3105", "poses_and_their_eV_above_it_on_the_structures_mesh": [["C to 4 Mo (×2); C to 1 Mo (×2)", 0.0], ["C to 3 Mo (×2); C to 1 Mo (×3)", 0.34]], "structure_Å": "C1 0.00 0.00 0.73; C2 -1.17 1.01 0.72; C3 -0.92 1.89 1.88; H4 -1.71 2.47 2.38; C5 0.27 1.50 2.52; H6 0.64 1.93 3.45; C7 0.83 0.38 1.88; H8 1.52 -0.32 2.38; Mo(s) -0.19 0.96 -1.42; Mo(s) 0.63 -1.60 -0.68; Mo(s) 2.27 0.54 0.05; Mo(s) -1.91 -1.03 0.04; Mo(s) -2.83 1.40 -0.69; Mo(s) -0.97 3.34 0.04"}, "run_times": ["a search for a fragment's poses with the learned potential PET-MAD (92 atoms): 601 s on 16 vCPUs (Intel Xeon).", "relaxations with a learned potential, and not DFT (92 atoms): 15 s on one shared H100.", "rev-vdW-DF2 relaxation of a slab, 3 runs (84 to 92 atoms): 71 to 115 s each on 16 vCPUs (AMD EPYC, Intel Xeon).", "rev-vdW-DF2 single point on a slab, with a search for lower electronic states, 3 runs (84 to 92 atoms): 73 to 595 s each on 16 vCPUs (AMD EPYC, Intel Xeon).", "r²SCAN+rVV10 single point on a slab, with a search for lower electronic states, 2 runs (84 to 92 atoms): 220 to 1,004 s each on 16 vCPUs (AMD EPYC, Intel Xeon).", "optB88-vdW single point on a slab, with a search for lower electronic states, 2 runs (84 to 92 atoms): 70 to 179 s each on 16 vCPUs (AMD EPYC, Intel Xeon).", "RPBE single point on a slab, with a search for lower electronic states, 2 runs (84 to 92 atoms): 73 to 80 s each on 16 vCPUs (AMD EPYC).", "rev-vdW-DF2 force constants of an adsorbate by finite differences in the DFT code, 2 runs (92 atoms): 659 to 789 s each on 16 vCPUs (Intel Xeon)."]}